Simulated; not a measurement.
{"subject": "A step of wet etching: the Sn–O bond of Sn(CH₃)₂(OH)–OSn(OH)₂CH₃, attacked in water by HF, with 3 further water molecules", "context": "The cluster is a free molecule that stands for one site of a tin-oxo resist, with no lattice to hold it. A metal starts with at most four neighbours here, fewer than it has in many solids, and so may react far more easily than its film. Its levels include its uptake of water, which is taken to be fast, so they aren't like for like with a nonmetal's. It can take up only the case's own few waters, which it shares with any second metal, so it may still have too few. The etchant is met in dilute HF. Clusters and etchants are crossed systematically, so this needn't be a workable etch, and one step's rate isn't a film's etch rate.", "cluster_smiles": "[CH3][Sn]([OH])([OH])[O:2][Sn:1]([CH3])([CH3])[OH]", "etchant_smiles": "[FH:3]", "numbered_atoms": "1 is the centre, 2 leaves it, and 3 or an atom like it attacks. Protons on N, O, S and halogens are free to move, so the names are of the starting forms.", "total_charge": 0, "method": {"search": "A learned potential (OrbMol-v2), with a correction for the solvent that we fitted to DFT, searched at random for the complexes, intermediates and saddles, with protons passing directly or by way of the other molecules. It kept only paths on which the named etchant breaks the named bond, though a water may bind the centre too, and which leave the cluster's other bonds whole. So an attack by another of the molecules, on another bond or on a capping group may be faster. It also left out structures with a further bridge to a metal, which can be much lower. Most of that search ran on a quicker network that we taught to copy the potential, which then refined the lowest. A second search tried more of the waters on each metal, and other ways of sharing them and their protons, at the minima and saddles of the likelier paths, and a third did so again at those that then seemed to decide the barrier. DFT converged those that seemed clearly lower, and ωB97M-V chose among them. B3LYP-D4 binds each of a metal's ligands about 10 kJ/mol more weakly than ωB97M-V. That, and its liking for H₃O⁺, were then allowed for in choosing those forms, the paths and the side wells. All structures are closed shells, so no path by way of radicals, or of the solid's own electrons and holes, was searched.", "structures_and_vibrations": "B3LYP-D4 in PySCF, in a C-PCM continuum of water with SMD's radii (but at least 2 Å for metals), then converged the lowest candidates, followed each saddle downhill to both its ends by relaxations in short steps, and gave the vibrations, by differences of its forces. Its basis is def2-SVP on H to F, and def2-TZVP on heavier atoms without the main groups' f functions, with diffuse functions on N, chalcogens and halogens. Every structure, vibration and energy here is from DFT or beyond. ", "energies": "Final energies are single points by PySCF, in the def2-TZVPD basis with density fitting, in SMD's continuum of water at 25 °C, with SMD18's radii for Br and I and at least 2 Å for each metal. Elements past Kr have def2's scalar-relativistic core potentials, and there is no other relativity, no spin–orbit coupling and no counterpoise correction. The second continuum is C-PCM, with 1.2 times the van der Waals radii (1.32 Å for H, and at least 2.4 Å for metals) and no surface tensions. The values in a vacuum are on the same structures. There most ions with two or more negative charges don't bind their last electrons, which only the basis holds in. CCSD(T) is a composite estimate of its basis limit in a vacuum, with ωB97M-V's solvation energy added: Hartree–Fock in quadruple zeta, MP2's correlation extrapolated from triple and quadruple zeta (both by PySCF), and Psi4's DLPNO-CCSD(T) less its local MP2 in triple zeta, with its normal cut-offs, but for a tight one on pairs and looser ones on triples. The bases are jun-cc-pV(n+d)Z for H, B to F and Al to Cl, cc-pwCVnZ for the d block, and aug-cc-pwCVnZ less its highest diffuse shell for the heavier p block, with core potentials from Cu on. The d block's outer cores and the heavier p block's d shells are correlated, and other cores are frozen. On 14 small reactions of ours, the local approximation was 0.014 eV (0.6% of their mean size) from canonical CCSD(T) on average, and at most 0.04 eV (3%), and bound every complex a little too weakly.", "charges_and_bond_orders": "Charges, Wiberg's bond orders (both in intrinsic atomic orbitals) and frontier levels are ωB97M-V's in SMD. Atoms are numbered by their lines in that point's own structure, and angles are in degrees.", "free_energies": "A free energy adds to each method's energy the zero-point and thermal terms of a rigid rotor and harmonic oscillator, with Grimme's free-rotor entropy for soft modes, at 1 mol/L. Each state is the lowest arrangement that was found for it, with no symmetry number or entropy of conformers, so values are for one bond. Changes of conformer and of hydrogen bonds, the moves of protons away from an intermediate's centre or within the reactants' and products' complexes, and a metal's uptake of water are all taken to be fast.", "barriers_and_rates": "The barrier is the largest rise in free energy along the path, from the separate reactants, their complex, or any intermediate that is reached before that rise's top. B3LYP-D4, with estimated thermal terms, judges which minima off the path are so reached. But where such a minimum seemed deep enough to raise the barrier, and its way in lay within about 30 kJ/mol of that top, ωB97M-V at 25 °C settles it for all methods. Every method's barrier is along the path that is lowest by ωB97M-V, which needn't be its own lowest. Rates are Eyring's, with no tunnelling or recrossing. The continuum is that of pure water at 25 °C at every temperature, which is a rough stand-in for a hot or concentrated bath, and its own entropy is counted in the energy. Bringing molecules together costs a gas's entropy here, so a barrier from the separate reactants probably grows too fast with temperature, by roughly 15 kJ/mol in 100 K, and these rates give no reliable activation energy."}, "known_errors": "These calculations missed their check against measurements, in every method. On 31 measured rates of molecules in water, ωB97M-V's barriers are 13 kJ/mol (17%) off on average, which is over a hundredfold in rate. It orders 49 of 53 clearly different pairs of molecules' rates rightly, but its differences are about as far off as the measured ones are large. Against 19 etch rates of Si, Ge and their compounds, each taken as one site's barrier, it's 27 kJ/mol (30%) off, and orders only 16 of 21 clear pairs rightly, so it doesn't predict selectivities. Its 22 activation energies are 30 kJ/mol (51%) too low on average. No molecule tested an oxidation, fluoride's attack on Si, or any bond of Si or Ge but Si–O, and nothing tested HfO₂, ZrO₂, a low-k film or any III–V compound but AlN. For metals, ωB97M-V's barriers are 15 kJ/mol (29%) too low on average for eight exchanges on dissolved Al and Ga. Against nine etch rates of metals' oxides they are 44 (54%) too low, and order only 8 of 14 clear pairs rightly. In our own tests, three new searches in place of the one, with an earlier and less thorough way of following them up, moved 102 barriers by 4 kJ/mol (6%) on average, 13 of them by over 10, and by at most 26. Converging and vibrating the structures again in a triple-zeta basis on every atom moved 21 smaller cases' barriers by 1.2 kJ/mol (1.4%) on average, and by at most 4. The forces leave out the grid's response. Adding it, on a finer grid, moved 34 structures' free energies by 0.3 kJ/mol on average (0.4% of a typical barrier), and by at most 3.", "separate_reactants": {"about": "The zero of every level is the cluster alone at 1 mol/L, and the etchant together with its waters at 1 mol/L, each in the continuum. Its metal has taken up no more water there, so the other levels include any that it then binds.", "cluster": {"centre": "Sn2", "centre's_charge": 1.76, "centre's_neighbours": [{"atoms": "Sn2–O5", "group": "O(Sn), which leaves", "length_ang": 2.024, "bond_order": 0.64, "charge": -1.06, "hydrogen_bonds_accepted": 0}, {"atoms": "Sn2–C1", "group": "CH₃", "length_ang": 2.133, "bond_order": 0.83, "charge": -0.88, "angle_from_the_leaving_atom": 107}, {"atoms": "Sn2–C3", "group": "CH₃", "length_ang": 2.133, "bond_order": 0.84, "charge": -0.88, "angle_from_the_leaving_atom": 106}, {"atoms": "Sn2–O4", "group": "OH", "length_ang": 2.053, "bond_order": 0.6, "charge": -0.93, "hydrogen_bonds_accepted": 1, "angle_from_the_leaving_atom": 100}], "highest_filled_eV": -9.97, "lowest_empty_eV": 0.33}, "etchant_with_its_waters": {"molecules": "HF + 3 H₂O", "highest_filled_eV": -11.694}}, "mechanism": "binding first: the metal takes a new group, beside its waters or in place of one, and the bond breaks afterwards", "lowest_path_found": [{"point": "the reactants' complex", "molecules": "Sn₂C₃H₁₇O₆⁺ + F⁻ + H₂O", "free_energy_at_25_C_kJ_per_mol": {"ωB97M-V": -18.7, "PBE0-D3(BJ)": -10.9, "r²SCAN-D4": -24.5, "LC-ωPBE-D3(BJ)": -15.3, "ωB97M-V in C-PCM": -24.0}, "energy_without_thermal_terms_by_ωB97M-V_kJ_per_mol": -89.0, "centre": "Sn6", "centre's_charge": 1.73, "centre's_neighbours": [{"atoms": "Sn6–O5", "group": "O(Sn), which leaves", "length_ang": 1.999, "bond_order": 0.68, "charge": -1.05, "hydrogen_bonds_accepted": 0}, {"atoms": "Sn6–C7", "group": "CH₃", "length_ang": 2.13, "bond_order": 0.83, "charge": -0.87, "angle_from_the_leaving_atom": 115}, {"atoms": "Sn6–C8", "group": "CH₃", "length_ang": 2.128, "bond_order": 0.85, "charge": -0.87, "angle_from_the_leaving_atom": 111}, {"atoms": "Sn6–O9", "group": "OH₂", "length_ang": 2.352, "bond_order": 0.26, "charge": -0.76, "hydrogen_bonds_accepted": 0, "angle_from_the_leaving_atom": 85}, {"atoms": "Sn6–O11", "group": "OH₂", "length_ang": 2.29, "bond_order": 0.3, "charge": -0.75, "hydrogen_bonds_accepted": 0, "angle_from_the_leaving_atom": 88}]}, {"point": "saddle 1", "what": "Between the two ends of its descents, Sn6–F10 forms, H18 moves from O4 to O9, H25 moves from F10 to O11 and H27 moves from O11 to O3.", "unstable_mode_per_cm": "94i", "that_mode_mostly_changes": ["O11–H25", "F10–H25", "Sn6–F10", "O3–H27"], "free_energy_at_25_C_kJ_per_mol": {"ωB97M-V": -0.1, "PBE0-D3(BJ)": 5.4, "r²SCAN-D4": -10.4, "LC-ωPBE-D3(BJ)": 1.1, "ωB97M-V in C-PCM": -6.3}, "energy_without_thermal_terms_by_ωB97M-V_kJ_per_mol": -56.3, "centre": "Sn6", "centre's_charge": 1.73, "centre's_neighbours": [{"atoms": "Sn6–O5", "group": "O(Sn), which leaves", "length_ang": 2.019, "bond_order": 0.63, "charge": -1.01, "hydrogen_bonds_accepted": 1}, {"atoms": "Sn6–C7", "group": "CH₃", "length_ang": 2.136, "bond_order": 0.82, "charge": -0.87, "angle_from_the_leaving_atom": 115}, {"atoms": "Sn6–C8", "group": "CH₃", "length_ang": 2.132, "bond_order": 0.84, "charge": -0.87, "angle_from_the_leaving_atom": 107}, {"atoms": "Sn6–O9", "group": "OH", "length_ang": 2.107, "bond_order": 0.5, "charge": -0.92, "hydrogen_bonds_accepted": 1, "angle_from_the_leaving_atom": 91}, {"atoms": "Sn6–F10", "group": "FH", "length_ang": 2.544, "bond_order": 0.14, "charge": -0.59, "hydrogen_bonds_accepted": 0, "angle_from_the_leaving_atom": 80}], "other_changing_bonds": [{"atoms": "O3–H27", "length_ang": 1.496, "bond_order": 0.21}, {"atoms": "F10–H25", "length_ang": 1.123, "bond_order": 0.42}, {"atoms": "O11–H25", "length_ang": 1.229, "bond_order": 0.4}, {"atoms": "O11–H27", "length_ang": 1.041, "bond_order": 0.63}]}, {"point": "intermediate 1", "what": "an intermediate with the bond whole, and a new group other than water on the metal", "molecules": "Sn₂C₃H₁₅O₅F + 2 H₂O", "free_energy_at_25_C_kJ_per_mol": {"ωB97M-V": -36.0, "PBE0-D3(BJ)": -24.0, "r²SCAN-D4": -39.5, "LC-ωPBE-D3(BJ)": -29.0, "ωB97M-V in C-PCM": -46.1}, "energy_without_thermal_terms_by_ωB97M-V_kJ_per_mol": -109.6, "centre": "Sn6", "centre's_charge": 1.75, "centre's_neighbours": [{"atoms": "Sn6–O5", "group": "O(Sn), which leaves", "length_ang": 2.018, "bond_order": 0.63, "charge": -1.0, "hydrogen_bonds_accepted": 1}, {"atoms": "Sn6–C7", "group": "CH₃", "length_ang": 2.133, "bond_order": 0.83, "charge": -0.87, "angle_from_the_leaving_atom": 115}, {"atoms": "Sn6–C8", "group": "CH₃", "length_ang": 2.128, "bond_order": 0.84, "charge": -0.87, "angle_from_the_leaving_atom": 109}, {"atoms": "Sn6–O9", "group": "OH₂", "length_ang": 2.448, "bond_order": 0.21, "charge": -0.77, "hydrogen_bonds_accepted": 0, "angle_from_the_leaving_atom": 83}, {"atoms": "Sn6–F10", "group": "F", "length_ang": 2.103, "bond_order": 0.38, "charge": -0.68, "hydrogen_bonds_accepted": 1, "angle_from_the_leaving_atom": 90}]}, {"point": "saddle 2", "what": "Between the two ends of its descents, H17 moves from O3 to O12 and H28 moves from O12 to O5.", "unstable_mode_per_cm": "1275i", "that_mode_mostly_changes": ["O3–H17", "O12–H17", "O12–H28", "O5–H28"], "free_energy_at_25_C_kJ_per_mol": {"ωB97M-V": -7.4, "PBE0-D3(BJ)": -5.1, "r²SCAN-D4": -27.8, "LC-ωPBE-D3(BJ)": -7.6, "ωB97M-V in C-PCM": -12.3}, "energy_without_thermal_terms_by_ωB97M-V_kJ_per_mol": -62.7, "centre": "Sn6", "centre's_charge": 1.76, "centre's_neighbours": [{"atoms": "Sn6–O5", "group": "OH(Sn), which leaves", "length_ang": 2.062, "bond_order": 0.55, "charge": -0.92, "hydrogen_bonds_accepted": 0}, {"atoms": "Sn6–C7", "group": "CH₃", "length_ang": 2.128, "bond_order": 0.84, "charge": -0.86, "angle_from_the_leaving_atom": 113}, {"atoms": "Sn6–C8", "group": "CH₃", "length_ang": 2.125, "bond_order": 0.85, "charge": -0.86, "angle_from_the_leaving_atom": 109}, {"atoms": "Sn6–O9", "group": "OH₂", "length_ang": 2.37, "bond_order": 0.25, "charge": -0.76, "hydrogen_bonds_accepted": 0, "angle_from_the_leaving_atom": 82}, {"atoms": "Sn6–F10", "group": "F", "length_ang": 2.103, "bond_order": 0.38, "charge": -0.68, "hydrogen_bonds_accepted": 1, "angle_from_the_leaving_atom": 86}], "other_changing_bonds": [{"atoms": "O3–H17", "length_ang": 1.232, "bond_order": 0.41}, {"atoms": "O5–H28", "length_ang": 1.198, "bond_order": 0.43}, {"atoms": "O12–H17", "length_ang": 1.197, "bond_order": 0.44}, {"atoms": "O12–H28", "length_ang": 1.227, "bond_order": 0.41}]}, {"point": "intermediate 2", "what": "an intermediate with the bond whole, and a new group other than water on the metal", "molecules": "Sn₂C₃H₁₅O₅F + 2 H₂O", "free_energy_at_25_C_kJ_per_mol": {"ωB97M-V": -38.1, "PBE0-D3(BJ)": -27.1, "r²SCAN-D4": -42.2, "LC-ωPBE-D3(BJ)": -32.7, "ωB97M-V in C-PCM": -43.4}, "energy_without_thermal_terms_by_ωB97M-V_kJ_per_mol": -109.8, "centre": "Sn6", "centre's_charge": 1.78, "centre's_neighbours": [{"atoms": "Sn6–O5", "group": "OH(Sn), which leaves", "length_ang": 2.079, "bond_order": 0.53, "charge": -0.87, "hydrogen_bonds_accepted": 0}, {"atoms": "Sn6–C7", "group": "CH₃", "length_ang": 2.128, "bond_order": 0.84, "charge": -0.87, "angle_from_the_leaving_atom": 112}, {"atoms": "Sn6–C8", "group": "CH₃", "length_ang": 2.128, "bond_order": 0.84, "charge": -0.87, "angle_from_the_leaving_atom": 109}, {"atoms": "Sn6–O9", "group": "OH₂", "length_ang": 2.308, "bond_order": 0.29, "charge": -0.77, "hydrogen_bonds_accepted": 0, "angle_from_the_leaving_atom": 84}, {"atoms": "Sn6–F10", "group": "F", "length_ang": 2.122, "bond_order": 0.37, "charge": -0.69, "hydrogen_bonds_accepted": 1, "angle_from_the_leaving_atom": 86}]}, {"point": "held point 1", "what": "No lower saddle was found for this part, in which Sn6–O12 forms and Sn6–O5 breaks. In its place this is the structure relaxed with O5–Sn6 held apart, from which DFT falls to the bonded side when it's let go.", "force_left_on_that_bond_eV_per_ang": 0.1, "free_energy_at_25_C_kJ_per_mol": {"ωB97M-V": -10.5, "PBE0-D3(BJ)": 2.9, "r²SCAN-D4": -10.7, "LC-ωPBE-D3(BJ)": -5.3, "ωB97M-V in C-PCM": -11.4}, "energy_without_thermal_terms_by_ωB97M-V_kJ_per_mol": -71.5, "centre": "Sn6", "centre's_charge": 1.76, "centre's_neighbours": [{"atoms": "Sn6–O5", "group": "OH(Sn), which leaves", "length_ang": 3.647, "bond_order": 0, "charge": -0.89, "hydrogen_bonds_accepted": 1}, {"atoms": "Sn6–C7", "group": "CH₃", "length_ang": 2.128, "bond_order": 0.84, "charge": -0.86, "angle_from_the_leaving_atom": 67}, {"atoms": "Sn6–C8", "group": "CH₃", "length_ang": 2.13, "bond_order": 0.84, "charge": -0.86, "angle_from_the_leaving_atom": 83}, {"atoms": "Sn6–O9", "group": "OH", "length_ang": 2.085, "bond_order": 0.53, "charge": -0.91, "hydrogen_bonds_accepted": 1, "angle_from_the_leaving_atom": 89}, {"atoms": "Sn6–F10", "group": "F", "length_ang": 2.017, "bond_order": 0.49, "charge": -0.68, "hydrogen_bonds_accepted": 0, "angle_from_the_leaving_atom": 171}, {"atoms": "Sn6–O12", "group": "OH₂", "length_ang": 2.634, "bond_order": 0.14, "charge": -0.78, "hydrogen_bonds_accepted": 0, "angle_from_the_leaving_atom": 88}]}, {"point": "the products' complex", "molecules": "SnCH₈O₄ + SnC₂H₉O₂F + H₂O", "free_energy_at_25_C_kJ_per_mol": {"ωB97M-V": -24.9, "PBE0-D3(BJ)": -15.1, "r²SCAN-D4": -29.4, "LC-ωPBE-D3(BJ)": -19.3, "ωB97M-V in C-PCM": -33.7}, "energy_without_thermal_terms_by_ωB97M-V_kJ_per_mol": -97.6, "centre": "Sn6", "centre's_charge": 1.79, "centre's_neighbours": [{"atoms": "Sn6–O5", "group": "OH₂(Sn), which leaves", "length_ang": 3.874, "bond_order": 0, "charge": -0.74, "hydrogen_bonds_accepted": 0}, {"atoms": "Sn6–C7", "group": "CH₃", "length_ang": 2.13, "bond_order": 0.83, "charge": -0.88}, {"atoms": "Sn6–C8", "group": "CH₃", "length_ang": 2.131, "bond_order": 0.83, "charge": -0.88}, {"atoms": "Sn6–O9", "group": "OH", "length_ang": 2.068, "bond_order": 0.55, "charge": -0.86, "hydrogen_bonds_accepted": 2}, {"atoms": "Sn6–F10", "group": "F", "length_ang": 2.081, "bond_order": 0.41, "charge": -0.73, "hydrogen_bonds_accepted": 0}, {"atoms": "Sn6–O12", "group": "OH₂", "length_ang": 2.354, "bond_order": 0.26, "charge": -0.77, "hydrogen_bonds_accepted": 0}]}], "barrier": {"at_25_C_kJ_per_mol": {"ωB97M-V": 28.6, "PBE0-D3(BJ)": 30.0, "r²SCAN-D4": 31.5, "LC-ωPBE-D3(BJ)": 27.4, "ωB97M-V in C-PCM": 34.7}, "range_over_the_methods_kJ_per_mol": 7.3, "that_range_as_percent_of_ωB97M-V's_barrier": 26, "by_ωB97M-V_it_runs": "from intermediate 1 to saddle 2", "its_parts_by_ωB97M-V_kJ_per_mol": {"energy_in_a_vacuum": 48.1, "the_continuum": -1.2, "zero_point_energy": -21.1, "thermal_enthalpy": -2.6, "minus_T_times_entropy": 5.5}, "the_same_rise_by_the_structures'_B3LYP-D4_kJ_per_mol": 24.5}, "rates": [{"celsius": 25, "barrier_by_ωB97M-V_kJ_per_mol": 28.6, "log10_of_the_rate_per_second_with_1_mol_per_L_of_etchant": {"ωB97M-V": 7.8, "PBE0-D3(BJ)": 7.5, "r²SCAN-D4": 7.3, "LC-ωPBE-D3(BJ)": 8.0, "ωB97M-V in C-PCM": 6.7}}, {"celsius": 80, "barrier_by_ωB97M-V_kJ_per_mol": 29.8, "log10_of_the_rate_per_second_with_1_mol_per_L_of_etchant": {"ωB97M-V": 8.5, "PBE0-D3(BJ)": 8.6, "r²SCAN-D4": 8.3, "LC-ωPBE-D3(BJ)": 8.9, "ωB97M-V in C-PCM": 7.7}}], "net_reaction": {"about": "That bond's reaction with the neutral reagent, between separate molecules in the continuum with no explicit water, each at 1 mol/L but for water, which is pure. Against eight measured equilibria, ωB97M-V's net reactions are 28 kJ/mol (109%) too favourable for the four in which HF replaces a borate's OH, and 6 (47%) off on average for the rest. Against the NBS tables (Wagman et al., J. Phys. Chem. Ref. Data 11, Suppl. 2, 1982), ωB97M-V in SMD hydrates a lone HF 14 kJ/mol (43%) too weakly, and a water 4 kJ/mol (16%) too strongly, which by itself makes the side with HF too high.", "smiles": "F + [CH3][Sn]([CH3])([OH])[O][Sn]([CH3])([OH])[OH] >> [CH3][Sn]([CH3])([OH])[F] + [CH3][Sn]([OH])([OH])[OH]", "free_energy_at_25_C_kJ_per_mol": {"ωB97M-V": -50.5, "PBE0-D3(BJ)": -47.9, "r²SCAN-D4": -50.7, "LC-ωPBE-D3(BJ)": -50.4, "CCSD(T)": -41.8, "ωB97M-V in C-PCM": -45.0}, "energy_without_thermal_terms_by_ωB97M-V_kJ_per_mol": -29.8}, "other_saddles_or_held_points": {"about": "These are the structures' own B3LYP-D4 energies, with no thermal terms, above the reactants' complex. None is on the paths above.", "list": [{"between": ["intermediate 1", "an intermediate with the bond whole, and a new group other than water on the metal"], "is_a_saddle": true, "energy_kJ_per_mol": 33.0, "changing_bonds_ang": ["O–H 1.49", "Sn–F 2.49", "F–H 1.13", "O–H 1.22", "O–H 1.04"]}, {"between": ["the reactants' complex", "intermediate 2"], "is_a_saddle": false, "energy_kJ_per_mol": 34.9, "changing_bonds_ang": ["Sn–F 3.56"]}, {"between": ["intermediate 2", "an intermediate with the bond whole, and a new group other than water on the metal"], "is_a_saddle": true, "energy_kJ_per_mol": 48.8, "changing_bonds_ang": ["O–H 1.37", "O–H 1.31", "O–H 1.13", "O–H 1.10"]}]}, "starts_in_the_search": 9973, "series": ["Sn(OH)–OSn(OH)₂CH₃, with OH or CH₃ on the centre, in which what changes is the number of CH₃ groups on the centre", "Sn(CH₃)₂(OH)–OSn(OH)₂CH₃ with each etchant"], "structures_ang": {"the separate cluster": ["C -0.303 2.762 0.240", "Sn -0.181 1.113 -1.106", "C -0.984 0.934 -3.074", "O 1.833 0.722 -1.176", "O -0.809 -0.524 -0.095", "Sn 0.174 -1.406 1.383", "C -0.379 -3.389 1.895", "O -0.074 -0.210 2.993", "O 2.107 -1.168 0.878", "H 0.204 2.470 1.172", "H 0.192 3.637 -0.204", "H -1.360 2.987 0.442", "H -2.081 0.984 -3.017", "H -0.669 -0.034 -3.487", "H -0.601 1.756 -3.695", "H 2.083 0.279 -2.002", "H 0.272 -3.721 2.714", "H -1.430 -3.380 2.215", "H -0.246 -4.025 1.010", "H 0.105 0.718 2.768", "H 2.148 -0.506 0.146"], "the reactants' complex": ["C 0.313 -2.492 3.001", "Sn 0.566 -1.253 1.291", "O 0.382 0.598 2.722", "O 0.862 -2.627 -0.272", "O -0.959 -0.362 0.393", "Sn -1.079 0.397 -1.453", "C 0.778 0.992 -2.311", "C -3.075 0.337 -2.187", "O -0.715 -1.820 -2.146", "F 0.041 2.789 1.498", "O -1.402 2.450 -0.491", "O 2.537 2.362 0.599", "O 2.343 -0.377 0.863", "H 1.077 -2.216 3.740", "H -0.692 -2.316 3.406", "H 0.430 -3.540 2.694", "H 1.152 0.725 3.297", "H -0.293 -1.897 -3.016", "H 0.749 0.782 -3.389", "H 0.938 2.063 -2.133", "H 1.573 0.403 -1.834", "H -3.464 1.360 -2.268", "H -3.076 -0.152 -3.171", "H -3.680 -0.245 -1.477", "H 0.240 1.480 2.244", "H -0.072 -2.236 -1.471", "H -0.817 2.606 0.341", "H 2.514 1.378 0.661", "H 0.723 -3.541 0.022", "H -2.318 2.603 -0.211", "H 2.787 -0.874 0.157", "H 1.636 2.620 0.900"], "saddle 1": ["C 0.686 -2.072 3.162", "Sn 0.729 -0.548 1.679", "O -0.462 0.950 2.522", "O 2.210 -1.944 0.421", "O -0.341 -0.678 0.010", "Sn 0.082 0.128 -1.792", "C 0.993 2.059 -1.709", "C -1.243 -0.749 -3.213", "O 1.787 -1.094 -1.994", "F -1.986 1.484 -1.192", "O -1.627 2.508 0.894", "O -2.989 -0.914 0.313", "O 2.174 0.843 1.499", "H 1.719 -2.267 3.483", "H 0.075 -1.725 4.005", "H 0.251 -2.974 2.709", "H -1.109 0.582 3.144", "H 2.147 -1.645 -0.550", "H 2.073 1.946 -1.873", "H 0.554 2.701 -2.485", "H 0.805 2.488 -0.716", "H -0.684 -1.474 -3.819", "H -2.051 -1.254 -2.665", "H -1.663 0.038 -3.855", "H -1.829 1.968 -0.191", "H 2.545 -0.590 -2.329", "H -1.171 1.856 1.565", "H -3.268 -0.138 -0.197", "H 3.146 -1.891 0.671", "H -2.475 2.768 1.288", "H 2.917 0.508 0.974", "H -1.996 -0.870 0.239"], "intermediate 1": ["C 0.798 -1.691 3.161", "Sn 0.745 -0.331 1.530", "O -1.374 0.428 2.487", "O 2.520 -0.662 0.494", "O -0.393 -0.622 -0.078", "Sn -0.205 0.310 -1.858", "C 1.166 1.943 -1.874", "C -1.151 -0.858 -3.365", "O 1.818 -1.060 -2.014", "F -1.889 1.486 -1.405", "O -1.380 2.725 0.954", "O -2.805 -1.278 0.810", "O 1.075 1.661 1.689", "H 0.839 -1.107 4.090", "H -0.119 -2.294 3.126", "H 1.689 -2.324 3.055", "H -2.043 -0.195 2.116", "H 3.089 -1.303 0.946", "H 1.975 1.722 -1.165", "H 1.577 2.054 -2.887", "H 0.636 2.856 -1.575", "H -0.392 -1.428 -3.917", "H -1.853 -1.543 -2.869", "H -1.695 -0.189 -4.045", "H -1.600 2.323 0.082", "H 1.610 -1.997 -2.157", "H -1.568 1.287 2.037", "H -1.925 -1.114 0.366", "H 2.190 -1.005 -1.079", "H -0.423 2.534 1.082", "H 1.901 1.891 1.233", "H -2.811 -2.222 1.027"], "saddle 2": ["C 1.093 -1.969 3.028", "Sn 0.671 -0.389 1.664", "O -1.321 -0.066 2.610", "O 2.436 -0.407 0.512", "O -0.409 -0.717 -0.047", "Sn -0.229 0.207 -1.881", "C 0.986 1.954 -1.835", "C -1.084 -1.048 -3.368", "O 1.809 -1.004 -1.917", "F -2.015 1.203 -1.391", "O -1.432 2.813 0.757", "O -2.675 -0.833 0.774", "O 0.829 1.613 1.910", "H 1.113 -1.548 4.042", "H 0.286 -2.710 2.941", "H 2.062 -2.413 2.768", "H -2.140 -0.411 1.758", "H 3.119 -0.945 0.940", "H 1.508 1.974 -0.870", "H 1.713 1.905 -2.657", "H 0.343 2.837 -1.939", "H -0.283 -1.499 -3.969", "H -1.662 -1.830 -2.856", "H -1.747 -0.443 -4.002", "H -1.671 2.239 -0.001", "H 1.675 -1.961 -1.999", "H -1.473 0.880 2.763", "H -1.565 -0.825 0.250", "H 2.168 -0.853 -0.975", "H -0.622 2.402 1.137", "H 1.649 1.932 1.501", "H -3.131 -0.088 0.352"], "intermediate 2": ["C 1.741 2.024 2.382", "Sn 0.424 0.385 2.049", "O -1.585 0.657 1.787", "O 1.039 -1.482 1.508", "O 0.402 0.765 -0.154", "Sn -0.530 -0.063 -1.818", "C 0.156 -2.032 -2.240", "C -2.060 1.256 -2.488", "O -2.028 -0.892 -0.269", "F 1.015 0.852 -2.948", "O -1.076 -3.078 1.006", "O 2.577 2.096 -1.239", "O 0.165 -0.272 3.988", "H 1.310 2.917 1.909", "H 1.847 2.170 3.465", "H 2.712 1.787 1.927", "H -2.059 0.454 2.609", "H 1.400 -1.451 0.607", "H 0.544 -2.061 -3.267", "H 0.957 -2.270 -1.526", "H -0.676 -2.739 -2.121", "H -2.383 1.855 -1.624", "H -2.903 0.662 -2.865", "H -1.663 1.907 -3.278", "H -0.772 -3.808 0.446", "H -1.741 -1.770 0.103", "H -0.254 -2.567 1.241", "H 1.192 1.293 -0.421", "H 2.462 3.057 -1.281", "H 2.119 1.744 -2.039", "H -2.014 -0.283 0.531", "H -0.317 -1.112 4.022"], "held point 1": ["C -2.783 -3.146 0.966", "Sn -1.026 -2.112 0.362", "O -0.232 -3.392 -1.035", "O -1.569 -0.445 1.937", "O -1.147 -0.620 -1.008", "Sn 1.032 1.893 0.488", "C -0.824 2.683 -0.188", "C 2.537 0.433 0.115", "O 0.335 1.310 2.364", "F 2.078 3.497 1.124", "O 0.479 0.387 -2.943", "O 1.695 2.633 -1.952", "O 0.635 -2.034 1.504", "H -2.679 -3.415 2.026", "H -2.888 -4.046 0.346", "H -3.643 -2.477 0.826", "H 0.534 -3.006 -1.488", "H -0.842 0.240 2.117", "H -1.622 2.304 0.465", "H -1.003 2.388 -1.229", "H -0.763 3.778 -0.114", "H 2.140 -0.319 -0.579", "H 3.404 0.940 -0.328", "H 2.803 -0.034 1.072", "H 1.310 1.839 -2.407", "H 2.652 2.566 -2.092", "H -1.623 0.148 -0.654", "H -0.074 -0.016 -2.223", "H 1.115 -0.302 -3.185", "H -2.367 0.061 1.718", "H 1.018 0.860 2.886", "H 1.320 -2.596 1.109"], "the products' complex": ["C -2.492 -3.351 -0.464", "Sn -1.857 -1.451 -1.186", "O 0.105 -1.124 -1.605", "O -2.450 -1.360 -3.157", "O -1.140 -1.015 0.986", "Sn 2.054 1.163 1.236", "C 2.775 3.133 0.867", "C 2.734 -0.811 0.812", "O 0.058 1.172 1.780", "F 2.492 1.120 3.270", "O -1.297 2.485 -0.198", "O 1.057 1.234 -0.896", "O -2.805 0.297 -0.822", "H -1.669 -3.795 0.112", "H -2.749 -3.979 -1.327", "H -3.369 -3.196 0.179", "H 0.245 -1.212 -2.562", "H -2.368 -2.224 -3.589", "H 3.394 3.459 1.713", "H 1.906 3.796 0.754", "H 3.365 3.133 -0.060", "H 1.896 -1.499 0.993", "H 3.047 -0.873 -0.239", "H 3.573 -1.052 1.478", "H -0.696 -0.149 1.262", "H 0.242 1.794 -0.838", "H -0.558 -1.717 1.318", "H -1.883 1.733 -0.463", "H -0.925 2.176 0.660", "H 0.715 0.332 -1.173", "H -0.034 1.262 2.742", "H -3.368 0.520 -1.582"]}, "run_times": ["search by a learned potential (OrbMol-v2) plus a model of solvation (32 atoms): 736 s on 32 vCPUs (AMD EPYC).", "convergence of saddles, with the descents to their ends, by B3LYP-D4 in C-PCM water, in PySCF, 14 runs (32 atoms): 388 to 1,995 s each on 16 vCPUs (AMD EPYC, Intel Xeon).", "relaxation of the lowest candidates by B3LYP-D4 in C-PCM water, in PySCF, 5 runs (32 atoms): 686 to 933 s each on 16 vCPUs (AMD EPYC, Intel Xeon).", "search by a learned potential (OrbMol-v2) plus a model of solvation, 8 runs (11 to 32 atoms): 76 to 2,170 s each on 16 vCPUs (AMD EPYC, Intel Xeon).", "vibrations by B3LYP-D4 in C-PCM water, in PySCF, 8 runs (32 atoms): 943 to 1,521 s each on 32 vCPUs (AMD EPYC, Intel Xeon).", "def2-TZVPD single points in PySCF, in four functionals in SMD water, and in ωB97M-V also in C-PCM and a vacuum, 10 runs (32 atoms): 679 to 1,154 s each on 8 vCPUs (AMD EPYC, Intel Xeon).", "relaxed scan of a bond by B3LYP-D4 in C-PCM water, in PySCF (32 atoms): 677 s on 16 vCPUs (Intel Xeon).", "relaxation of the lowest candidates by B3LYP-D4 in C-PCM water, in PySCF (21 atoms): 451 s on 8 vCPUs (AMD EPYC).", "vibrations by B3LYP-D4 in C-PCM water, in PySCF (21 atoms): 457 s on 16 vCPUs (AMD EPYC).", "relaxation of the lowest candidates by B3LYP-D4 in C-PCM water, in PySCF, 8 runs (2 to 12 atoms): 12 to 129 s each on 4 vCPUs (AMD EPYC, Intel Xeon).", "vibrations by B3LYP-D4 in C-PCM water, in PySCF, 5 runs (2 to 12 atoms): 7 to 194 s each on 4 vCPUs (AMD EPYC, Intel Xeon).", "def2-TZVPD single points in PySCF, in four functionals in SMD water, and in ωB97M-V also in C-PCM and a vacuum, 6 runs (2 to 21 atoms): 11 to 450 s each on 4 vCPUs (AMD EPYC, Intel Xeon).", "search by a learned potential (OrbMol-v2) plus a model of solvation (2 atoms): 11 s on 4 vCPUs (AMD EPYC)."]}